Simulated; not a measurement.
{"formula": "Cd5OS4", "space_group": "I-4m2", "property": "point defect", "of": {"defect": "interstitial O"}, "method": {"name": "HSE06 supercell at one k-point, with the atoms held where r²SCAN left them after a search in PBEsol, and corrected for its size", "program": "VASP 6.6.1, with our DFT code for the band gap and the permittivities, and pydefect 0.10.1 for the correction"}, "notes": ["Charges from +2 to −2 were calculated, in a supercell of 90 atoms whose images lie 12.3 Å apart. There, at one mean-value k-point, away from Γ, VASP relaxed 19 defect structures with PBEsol, and then, with r²SCAN, the best at each charge that the defect held. A relaxation stops, often at its first step in the second functional, once it is predicted to gain under 4 meV more in the first or 8 meV in the second, and that gain is counted. One that runs out of steps may have up to 50 meV left. The size correction (after Kumagai and Oba) uses a static permittivity of 9.7 to 10.2 by axis.", "Each charge's spin was chosen at a k-point that splits degenerate levels, and in PBEsol unless another came close there, so a higher one may be the true one. Only its likeliest places were calculated, so a lower one may have been missed. Only the nearest neighbours are listed, so longer bonds may be left out.", "The remaining notes are on the crystal's structure and ground state.", "The gap of an oxide of Zn, Cd, In or tetravalent Sn in r²SCAN is often half the real one."], "caution": "Some of these results are doubtful; see the notes after them.", "structure": {"cell": {"a": 4.093, "c": 27.639}, "sites": [["Cd", "2a", 0, 0, 0], ["Cd", "4e", 0, 0, 0.2165], ["Cd", "4e", 0, 0, 0.3913], ["O", "2c", 0, 0.5, 0.25], ["S", "4f", 0, 0.5, 0.0543], ["S", "4f", 0, 0.5, 0.6627]], "relaxed_in": "r²SCAN", "starting_structure": "a calculated one, made by putting other elements into a structure from the Materials Project or the Crystallography Open Database and relaxing it with the learned potential PET-OMat"}, "values": {"host_band_gap_eV": 1.74}, "ground_state": {"method": "r²SCAN", "program": "our DFT code", "energy_above_hull_meV_per_atom": 48, "magnetic_order": "none"}, "notes_on_the_results": {"notes": ["VASP then ran HSE06 on four of the defect's structures and on the perfect cell, with the atoms held. Those are the states that were stable in r²SCAN or might become so, and the hybrid hasn't tested any other charge. The valence-band top is the perfect cell's highest level, moved by r²SCAN's step from its k-point to the true top, and the gap of 1.7 eV is HSE06's by our DFT code.", "As the Fermi level rises through the gap, the defect's charge goes from +1 to 0. (+1/0) lies 0.64 eV above the valence-band top and 1.11 eV below the conduction-band bottom. No negative state was found to be stable in the gap (though the crossing (0/−1) lies only 0.40 eV inside the conduction band).", "Counting from the valence-band top, the study from r²SCAN's energies, in the same gap, has (+1/0) at 0.61 eV; (0/−1) at 1.73 eV.", "At a charge of 0, it has 1 S at 1.62 Å. At a charge of +1, with one unpaired electron and 85% of the atoms' spin on one O and one S, it has 1 S at 1.57 Å.", "At a charge of +1, HSE06 leaves a force of 1.2 eV/Å, net of any in the perfect cell, on an atom, so that state might gain up to some tenths of an eV by relaxing."], "on_the_method": {"known_error": "This sort of defect wasn't checked systematically, but donors' levels deeper than 0.1 eV were 0.3 eV from measured ones on average, and anion vacancies' 0.5 eV."}}, "run_times": {"this_property": ["Our DFT code, r²SCAN single point (10 atoms, 49 k-points): 9 s on 4 vCPUs (AMD EPYC).", "Our DFT code, HSE06 single point with band energies (10 atoms, 81 k-points, bands at 1 k-point): 65 s on 16 vCPUs (AMD EPYC).", "Our DFT code, r²SCAN single point with band energies (10 atoms, 147 k-points, bands at 4 k-points): 14 s on 4 vCPUs (AMD EPYC).", "Our DFT code, r²SCAN DFPT Γ-point phonons, permittivity and Born charges with their ground state (10 atoms, 128 k-points, further k-points of its own for the field's response): 92 s on 16 vCPUs (AMD EPYC).", "pydefect, finite-size charge corrections, 19 runs: 2 to 3 s each on 4 vCPUs (AMD EPYC), summing to 51 s.", "Its runs, timed or not, include those on the perfect crystal, and the semilocal search for the defect's structures."]}}